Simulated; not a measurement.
{"material": "amorphous Ca₀.₇Ga₀.₃O₀.₉₉N₀.₁₁ on Ge", "family": "amorphous insulators on silicon, germanium and other cubic channels", "design": {"channel": "Ge", "host": "Ca", "guest": "Ga", "share": 0.3, "nitrogen": 0.1}, "what": "one periodic stack of amorphous Ca₀.₇Ga₀.₃O₀.₉₉N₀.₁₁ and Ge(001), with two interfaces", "formula": "Ca49Ga21Ge88N9O83", "method": "A stack is periodic, with two abrupt interfaces on Ge(001), and has no native oxide, interlayer, hydrogen or fixed charge. The insulator has just enough extra anions to take the electrons of the faces' cut bonds. The insulator was melted and quenched between the faces by the learned potential PET-MAD, with every mass set to 25 u, under restraints that keep the channel whole, its back bonds free of anions, the anions apart and the film unpolarised. Then r²SCAN relaxed it for up to about eight steps at one k-point, with the channel's inner planes held, and lined up the two sides by the potentials at their atoms. The insulator's edges are medians over 6 cells of the glass alone, which PET-MAD quenched and r²SCAN relaxed. They are from PBE0 with 1/ε∞ of exact exchange, in one snapshot of PET-MAD's zero-point and 300 K vibrations. The channel's edges are HSE06's at r²SCAN's lattice, with the valence edge raised as spin–orbit coupling raises r²SCAN's. The code is our DFT code, but for the channel's lattice and spin–orbit shift and the glass's ε∞, which are VASP's.", "check_against_measurements": {"summary": "This method failed its check, against internal photoemission from one group on 12 channels and photoemission from seven groups on silicon. Between channels, a change in the insulator's conduction edge over the channel's valence edge was 0.68 eV off (root mean square), where 0.5 was allowed and predicting no change gives 0.70. A change of insulator was 0.69 eV off for electrons, against 0.64, and 0.87 for holes, against 0.92. Without silica, both were about twice as far off as predicting no change. Against internal photoemission, the conduction edges of insulators other than silica lay 0.5 eV too low on silicon, on average, and 0.5 eV too high on germanium. Barriers for holes were 0.7 eV too high on average, and Al₂O₃'s and HfO₂'s on silicon 0.9 to 2.3 eV too high. Nine of the alloy channels weren't compared, SiGe among them. The channel's gap, which the barrier for electrons subtracts, is unchecked, as are the density, the permittivity and the bonds.", "properties": {}}, "caveats": ["The potential feels no long-range field, and it sets where the ions near the interface end up, and so the interface's dipole. Melting eight pairs again in r²SCAN moved their mean barriers by up to 0.7 eV, and the standard errors leave that out.", "A stack has a gap if r²SCAN gives it over 0.3 eV at its one k-point. The others are averaged in, and the mean is unsound if they are the majority.", "By our own rule, a cell is partly crystallised if its cations' strongest Bragg peak is over half a perfect crystal's. Glassy ones have 0.15 to 0.4 of it, and some lie between.", "The hybrid's gaps of these glasses can miss those of real films by about 2 eV either way. Silica's is 9.9 eV against a measured 8.9 (Afanas'ev and Stesmans, 2000)."], "this_stack": {"electron_barrier_ev": 0.928, "hole_barrier_ev": 2.783, "r2scan_gap_at_one_k_point_ev": 0.669}, "mean_of_all_stacks": {"electron_barrier_ev": 1.642, "hole_barrier_ev": 2.074, "percent_with_a_gap": 80.0}, "partly_crystallised": false, "strongest_bragg_peak_of_the_cations": 0.128, "mean_atom_of_the_channel_faces": {"bonds_to_insulator_anions": 2.0, "bonds_to_insulator_cations": 0.0, "bonds_along_the_face": 0.0, "share_with_under_four_bonds": 0.062}, "largest_force_left_ev_angstrom": 0.276, "quench_ps": 13.8, "structure_from_learned_potential": {"lattice_angstrom": [[11.361, 0.0, 0.0], [0.0, 11.361, 0.0], [0.0, 0.0, 36.009]], "sites_fractional": [["Ge", 0.0199, 0.0333, 0.398], ["Ge", 0.2433, 0.2292, 0.3932], ["Ge", 0.0352, 0.4955, 0.3933], ["Ge", 0.2287, 0.7336, 0.3937], ["Ge", 0.5316, 0.0211, 0.3972], ["Ge", 0.7359, 0.2549, 0.399], ["Ge", 0.5276, 0.5285, 0.3981], ["Ge", 0.7347, 0.7269, 0.3899], ["Ge", 0.1387, 0.3656, 0.3516], ["Ge", 0.384, 0.1184, 0.3559], ["Ge", 0.1204, 0.8824, 0.3574], ["Ge", 0.3786, 0.6265, 0.3573], ["Ge", 0.6206, 0.3797, 0.3565], ["Ge", 0.8777, 0.1394, 0.3579], ["Ge", 0.6345, 0.8826, 0.3556], ["Ge", 0.8857, 0.6149, 0.357], ["Ge", 0.9994, 0.2523, 0.315], ["Ge", 0.252, 0.9981, 0.3168], ["Ge", 0.0009, 0.7522, 0.3172], ["Ge", 0.2579, 0.5029, 0.3156], ["Ge", 0.4999, 0.2517, 0.3165], ["Ge", 0.7595, 0.0076, 0.3168], ["Ge", 0.5011, 0.754, 0.3172], ["Ge", 0.7506, 0.4984, 0.3167], ["Ge", 0.125, 0.125, 0.2761], ["Ge", 0.375, 0.375, 0.2761], ["Ge", 0.125, 0.625, 0.2761], ["Ge", 0.375, 0.875, 0.2761], ["Ge", 0.625, 0.125, 0.2761], ["Ge", 0.875, 0.375, 0.2761], ["Ge", 0.625, 0.625, 0.2761], ["Ge", 0.875, 0.875, 0.2761], ["Ge", 0.0, 0.0, 0.2366], ["Ge", 0.25, 0.25, 0.2366], ["Ge", 0.0, 0.5, 0.2366], ["Ge", 0.25, 0.75, 0.2366], ["Ge", 0.5, 0.0, 0.2366], ["Ge", 0.75, 0.25, 0.2366], ["Ge", 0.5, 0.5, 0.2366], ["Ge", 0.75, 0.75, 0.2366], ["Ge", 0.125, 0.375, 0.1972], ["Ge", 0.375, 0.125, 0.1972], ["Ge", 0.125, 0.875, 0.1972], ["Ge", 0.375, 0.625, 0.1972], ["Ge", 0.625, 0.375, 0.1972], ["Ge", 0.875, 0.125, 0.1972], ["Ge", 0.625, 0.875, 0.1972], ["Ge", 0.875, 0.625, 0.1972], ["Ge", 0.0, 0.25, 0.1577], ["Ge", 0.25, 0.0, 0.1577], ["Ge", 0.0, 0.75, 0.1577], ["Ge", 0.25, 0.5, 0.1577], ["Ge", 0.5, 0.25, 0.1577], ["Ge", 0.75, 0.0, 0.1577], ["Ge", 0.5, 0.75, 0.1577], ["Ge", 0.75, 0.5, 0.1577], ["Ge", 0.125, 0.125, 0.1183], ["Ge", 0.375, 0.375, 0.1183], ["Ge", 0.125, 0.625, 0.1183], ["Ge", 0.375, 0.875, 0.1183], ["Ge", 0.625, 0.125, 0.1183], ["Ge", 0.875, 0.375, 0.1183], ["Ge", 0.625, 0.625, 0.1183], ["Ge", 0.875, 0.875, 0.1183], ["Ge", 0.9982, 0.0022, 0.0776], ["Ge", 0.2551, 0.242, 0.0807], ["Ge", 0.9986, 0.5073, 0.0792], ["Ge", 0.2439, 0.7502, 0.0772], ["Ge", 0.5033, 0.0004, 0.0763], ["Ge", 0.7515, 0.2444, 0.0762], ["Ge", 0.5012, 0.4972, 0.0764], ["Ge", 0.7529, 0.7543, 0.0754], ["Ge", 0.1288, 0.3715, 0.0469], ["Ge", 0.366, 0.116, 0.0373], ["Ge", 0.116, 0.8729, 0.0354], ["Ge", 0.3661, 0.6201, 0.0391], ["Ge", 0.6204, 0.3668, 0.0339], ["Ge", 0.8569, 0.0989, 0.0357], ["Ge", 0.633, 0.8863, 0.0334], ["Ge", 0.8924, 0.6423, 0.0354], ["Ge", 0.9932, 0.2514, 0.0118], ["Ge", 0.2633, 0.9652, 0.9942], ["Ge", 0.982, 0.797, 0.9837], ["Ge", 0.2542, 0.4702, 0.0026], ["Ge", 0.4554, 0.2625, 0.9955], ["Ge", 0.7273, 0.9654, 0.9712], ["Ge", 0.49, 0.7529, 0.0027], ["Ge", 0.7842, 0.4847, 0.0032], ["O", 0.8335, 0.7415, 0.5489], ["O", 0.8802, 0.4197, 0.7462], ["O", 0.5785, 0.6349, 0.5117], ["Ca", 0.6305, 0.5834, 0.6269], ["O", 0.4809, 0.9603, 0.4383], ["O", 0.3485, 0.5571, 0.7465], ["O", 0.9747, 0.7126, 0.6452], ["Ca", 0.8015, 0.0869, 0.4701], ["Ga", 0.2043, 0.2831, 0.5794], ["Ca", 0.249, 0.2177, 0.9408], ["O", 0.7893, 0.8882, 0.649], ["O", 0.6076, 0.7524, 0.5873], ["O", 0.4465, 0.1817, 0.6794], ["Ga", 0.5234, 0.8656, 0.7587], ["Ca", 0.993, 0.7389, 0.862], ["Ca", 0.4494, 0.9677, 0.9324], ["O", 0.1993, 0.8436, 0.8754], ["O", 0.4602, 0.1736, 0.9529], ["Ca", 0.4799, 0.2702, 0.4587], ["Ga", 0.88, 0.8557, 0.5104], ["O", 0.7578, 0.0357, 0.8509], ["Ca", 0.9881, 0.4176, 0.945], ["Ga", 0.0924, 0.1066, 0.6981], ["Ca", 0.0708, 0.5394, 0.6261], ["Ca", 0.4664, 0.6466, 0.7928], ["Ga", 0.6862, 0.6726, 0.5502], ["O", 0.3591, 0.8227, 0.7629], ["Ga", 0.918, 0.0165, 0.8476], ["Ca", 0.9965, 0.8445, 0.7645], ["O", 0.1195, 0.6957, 0.7541], ["O", 0.2806, 0.777, 0.4368], ["Ga", 0.3317, 0.7421, 0.8826], ["O", 0.8801, 0.2983, 0.9016], ["O", 0.1278, 0.4239, 0.8061], ["Ca", 0.269, 0.3758, 0.767], ["O", 0.6013, 0.0844, 0.5884], ["O", 0.2313, 0.3578, 0.5346], ["Ga", 0.9555, 0.1728, 0.5428], ["Ca", 0.9777, 0.2511, 0.6196], ["Ca", 0.4251, 0.7363, 0.5651], ["O", 0.0731, 0.5357, 0.8908], ["Ga", 0.8428, 0.7491, 0.6732], ["Ca", 0.1315, 0.8314, 0.6502], ["Ca", 0.1524, 0.7657, 0.5514], ["O", 0.2378, 0.2575, 0.8774], ["Ga", 0.1492, 0.623, 0.9296], ["Ga", 0.7447, 0.3363, 0.7563], ["O", 0.5544, 0.6702, 0.966], ["Ca", 0.6844, 0.5075, 0.4698], ["Ca", 0.8431, 0.0166, 0.701], ["O", 0.9638, 0.1414, 0.6692], ["Ga", 0.5389, 0.4825, 0.5408], ["N", 0.2313, 0.0086, 0.9462], ["Ca", 0.7948, 0.2373, 0.8448], ["O", 0.7777, 0.6822, 0.8752], ["Ca", 0.305, 0.9541, 0.4689], ["O", 0.0177, 0.0277, 0.7364], ["O", 0.7469, 0.6142, 0.68], ["N", 0.0903, 0.1662, 0.5712], ["Ca", 0.9212, 0.1262, 0.9353], ["O", 0.2055, 0.0451, 0.6661], ["O", 0.1072, 0.5723, 0.5666], ["Ca", 0.0154, 0.5422, 0.7727], ["Ca", 0.7345, 0.722, 0.9414], ["N", 0.3548, 0.3761, 0.9753], ["Ga", 0.7816, 0.5953, 0.8292], ["O", 0.3004, 0.3003, 0.4315], ["Ca", 0.2688, 0.2521, 0.6648], ["O", 0.1452, 0.5187, 0.9689], ["Ca", 0.6468, 0.8569, 0.866], ["Ca", 0.5151, 0.5591, 0.7097], ["Ca", 0.6141, 0.9163, 0.6218], ["O", 0.7841, 0.1935, 0.7302], ["O", 0.3838, 0.3679, 0.8194], ["Ga", 0.7175, 0.1167, 0.5535], ["O", 0.8654, 0.0165, 0.5394], ["O", 0.0306, 0.4264, 0.4376], ["O", 0.4909, 0.4763, 0.4428], ["O", 0.535, 0.0172, 0.7427], ["O", 0.4626, 0.6103, 0.6541], ["O", 0.0187, 0.0154, 0.8925], ["O", 0.3351, 0.088, 0.8235], ["Ca", 0.3982, 0.6635, 0.4753], ["O", 0.9428, 0.9968, 0.4368], ["Ca", 0.0175, 0.3674, 0.8549], ["O", 0.1447, 0.1222, 0.4156], ["O", 0.5525, 0.8789, 0.8099], ["O", 0.8314, 0.4412, 0.8396], ["O", 0.7583, 0.8831, 0.4806], ["O", 0.7349, 0.1113, 0.9542], ["O", 0.2815, 0.7587, 0.6086], ["Ca", 0.5739, 0.9166, 0.4928], ["O", 0.6622, 0.3692, 0.6338], ["O", 0.3361, 0.6659, 0.8374], ["O", 0.2323, 0.6128, 0.5025], ["Ca", 0.5804, 0.0814, 0.8102], ["N", 0.8193, 0.2375, 0.5694], ["O", 0.2712, 0.762, 0.6899], ["O", 0.6673, 0.2648, 0.7955], ["O", 0.9686, 0.2307, 0.4932], ["O", 0.8886, 0.3651, 0.9962], ["O", 0.3432, 0.2051, 0.5961], ["O", 0.6264, 0.1395, 0.4154], ["O", 0.4504, 0.8497, 0.8823], ["O", 0.0602, 0.2383, 0.9657], ["O", 0.5276, 0.3502, 0.5142], ["Ga", 0.3732, 0.2274, 0.8479], ["O", 0.4543, 0.8886, 0.6522], ["Ca", 0.5729, 0.3975, 0.8346], ["Ga", 0.2447, 0.5149, 0.5424], ["N", 0.7679, 0.316, 0.4436], ["Ca", 0.7917, 0.4177, 0.681], ["Ca", 0.2126, 0.0346, 0.5991], ["Ca", 0.7544, 0.6583, 0.7474], ["Ca", 0.0633, 0.627, 0.4718], ["Ca", 0.1531, 0.0891, 0.8497], ["N", 0.6896, 0.5083, 0.5653], ["Ga", 0.2695, 0.7035, 0.738], ["Ca", 0.3784, 0.991, 0.697], ["O", 0.53, 0.197, 0.8611], ["Ga", 0.13, 0.9089, 0.9189], ["O", 0.8854, 0.5048, 0.4922], ["O", 0.9743, 0.1674, 0.8266], ["O", 0.0842, 0.8937, 0.5928], ["Ca", 0.2551, 0.4904, 0.853], ["O", 0.1187, 0.6239, 0.4086], ["O", 0.3435, 0.1351, 0.4918], ["Ca", 0.3508, 0.8899, 0.8234], ["Ga", 0.3785, 0.7451, 0.6504], ["O", 0.3928, 0.8386, 0.5128], ["Ga", 0.7601, 0.3773, 0.5917], ["Ca", 0.5805, 0.1978, 0.7226], ["O", 0.891, 0.6693, 0.7998], ["O", 0.9914, 0.8984, 0.8246], ["O", 0.1609, 0.243, 0.7219], ["O", 0.6406, 0.9014, 0.9333], ["O", 0.1576, 0.3575, 0.6243], ["Ca", 0.4675, 0.5165, 0.9386], ["O", 0.8574, 0.8095, 0.7211], ["O", 0.0243, 0.7928, 0.5042], ["Ca", 0.5252, 0.2258, 0.6252], ["O", 0.399, 0.5394, 0.5603], ["Ca", 0.7723, 0.4743, 0.899], ["O", 0.8982, 0.4414, 0.6154], ["Ca", 0.899, 0.8758, 0.5953], ["Ca", 0.9787, 0.217, 0.7583], ["Ca", 0.9131, 0.544, 0.5518], ["O", 0.5888, 0.42, 0.8992], ["Ca", 0.6127, 0.2259, 0.9183], ["O", 0.6328, 0.4006, 0.724], ["Ca", 0.455, 0.1779, 0.5392], ["O", 0.3874, 0.8611, 0.9821], ["O", 0.6402, 0.5707, 0.8065], ["Ga", 0.9081, 0.3626, 0.4675], ["N", 0.0641, 0.7638, 0.9386], ["O", 0.8022, 0.5356, 0.956], ["Ca", 0.1838, 0.2474, 0.4827], ["N", 0.6438, 0.6296, 0.4146], ["N", 0.8628, 0.8802, 0.963], ["O", 0.6319, 0.0999, 0.5103], ["O", 0.5736, 0.7239, 0.7414], ["O", 0.3066, 0.6154, 0.9136]]}, "structure_after_r2scan": {"lattice_angstrom": [[11.361, 0.0, 0.0], [0.0, 11.361, 0.0], [0.0, 0.0, 36.009]], "sites_fractional": [["Ge", 0.0172, 0.03, 0.3975], ["Ge", 0.2399, 0.2271, 0.3918], ["Ge", 0.0321, 0.4876, 0.3942], ["Ge", 0.2207, 0.7258, 0.3944], ["Ge", 0.5274, 0.0159, 0.395], ["Ge", 0.7315, 0.2469, 0.3993], ["Ge", 0.5227, 0.5231, 0.3977], ["Ge", 0.7272, 0.7159, 0.3877], ["Ge", 0.1352, 0.3632, 0.3512], ["Ge", 0.3818, 0.1171, 0.355], ["Ge", 0.1176, 0.8779, 0.358], ["Ge", 0.3743, 0.6245, 0.3579], ["Ge", 0.6195, 0.3751, 0.3569], ["Ge", 0.8754, 0.1361, 0.3583], ["Ge", 0.6328, 0.8781, 0.3543], ["Ge", 0.8861, 0.6104, 0.3573], ["Ge", 0.9963, 0.2499, 0.3146], ["Ge", 0.249, 0.995, 0.3165], ["Ge", 0.9994, 0.7492, 0.3168], ["Ge", 0.2556, 0.5012, 0.3153], ["Ge", 0.4989, 0.2504, 0.3157], ["Ge", 0.7582, 0.0056, 0.3161], ["Ge", 0.4979, 0.7505, 0.3166], ["Ge", 0.748, 0.4965, 0.3167], ["Ge", 0.125, 0.125, 0.2761], ["Ge", 0.375, 0.375, 0.2761], ["Ge", 0.125, 0.625, 0.2761], ["Ge", 0.375, 0.875, 0.2761], ["Ge", 0.625, 0.125, 0.2761], ["Ge", 0.875, 0.375, 0.2761], ["Ge", 0.625, 0.625, 0.2761], ["Ge", 0.875, 0.875, 0.2761], ["Ge", 0.0, 0.0, 0.2366], ["Ge", 0.25, 0.25, 0.2366], ["Ge", 0.0, 0.5, 0.2366], ["Ge", 0.25, 0.75, 0.2366], ["Ge", 0.5, 0.0, 0.2366], ["Ge", 0.75, 0.25, 0.2366], ["Ge", 0.5, 0.5, 0.2366], ["Ge", 0.75, 0.75, 0.2366], ["Ge", 0.125, 0.375, 0.1972], ["Ge", 0.375, 0.125, 0.1972], ["Ge", 0.125, 0.875, 0.1972], ["Ge", 0.375, 0.625, 0.1972], ["Ge", 0.625, 0.375, 0.1972], ["Ge", 0.875, 0.125, 0.1972], ["Ge", 0.625, 0.875, 0.1972], ["Ge", 0.875, 0.625, 0.1972], ["Ge", 0.0, 0.25, 0.1577], ["Ge", 0.25, 0.0, 0.1577], ["Ge", 0.0, 0.75, 0.1577], ["Ge", 0.25, 0.5, 0.1577], ["Ge", 0.5, 0.25, 0.1577], ["Ge", 0.75, 0.0, 0.1577], ["Ge", 0.5, 0.75, 0.1577], ["Ge", 0.75, 0.5, 0.1577], ["Ge", 0.125, 0.125, 0.1183], ["Ge", 0.375, 0.375, 0.1183], ["Ge", 0.125, 0.625, 0.1183], ["Ge", 0.375, 0.875, 0.1183], ["Ge", 0.625, 0.125, 0.1183], ["Ge", 0.875, 0.375, 0.1183], ["Ge", 0.625, 0.625, 0.1183], ["Ge", 0.875, 0.875, 0.1183], ["Ge", 0.9966, 0.004, 0.0781], ["Ge", 0.2534, 0.2438, 0.0814], ["Ge", 0.9981, 0.5086, 0.0798], ["Ge", 0.244, 0.7502, 0.078], ["Ge", 0.5012, 0.0018, 0.077], ["Ge", 0.7511, 0.2459, 0.0764], ["Ge", 0.5004, 0.4973, 0.077], ["Ge", 0.7516, 0.7561, 0.0762], ["Ge", 0.1277, 0.374, 0.0474], ["Ge", 0.3638, 0.1179, 0.0381], ["Ge", 0.1152, 0.8733, 0.0373], ["Ge", 0.3652, 0.6202, 0.0398], ["Ge", 0.6188, 0.3676, 0.0341], ["Ge", 0.8551, 0.1002, 0.0359], ["Ge", 0.6307, 0.8876, 0.0345], ["Ge", 0.8896, 0.6433, 0.0361], ["Ge", 0.9911, 0.2541, 0.0135], ["Ge", 0.2607, 0.9672, 0.9964], ["Ge", 0.9807, 0.7985, 0.9867], ["Ge", 0.2537, 0.4722, 0.0037], ["Ge", 0.452, 0.265, 0.9968], ["Ge", 0.7277, 0.9705, 0.9743], ["Ge", 0.4882, 0.7547, 0.0044], ["Ge", 0.7824, 0.4855, 0.005], ["O", 0.8082, 0.7175, 0.5484], ["O", 0.8555, 0.4577, 0.749], ["O", 0.5594, 0.6056, 0.5124], ["Ca", 0.5754, 0.5431, 0.6233], ["O", 0.4732, 0.9523, 0.4352], ["O", 0.3534, 0.5826, 0.7504], ["O", 0.9728, 0.6498, 0.6627], ["Ca", 0.8028, 0.0708, 0.4707], ["Ga", 0.19, 0.2438, 0.58], ["Ca", 0.2467, 0.22, 0.9425], ["O", 0.7917, 0.8555, 0.6491], ["O", 0.5736, 0.7143, 0.5873], ["O", 0.428, 0.1665, 0.6829], ["Ga", 0.5378, 0.8777, 0.7592], ["Ca", 0.9951, 0.7488, 0.8628], ["Ca", 0.4494, 0.9722, 0.9362], ["O", 0.1932, 0.851, 0.8773], ["O", 0.4587, 0.1764, 0.9542], ["Ca", 0.469, 0.2625, 0.4558], ["Ga", 0.8647, 0.835, 0.5145], ["O", 0.7568, 0.0426, 0.8518], ["Ca", 0.9876, 0.4218, 0.9471], ["Ga", 0.055, 0.0829, 0.6931], ["Ca", 0.0552, 0.5035, 0.6305], ["Ca", 0.4774, 0.6642, 0.7956], ["Ga", 0.6656, 0.6461, 0.5514], ["O", 0.3671, 0.8522, 0.7592], ["Ga", 0.9169, 0.0242, 0.8491], ["Ca", 0.9803, 0.8442, 0.7668], ["O", 0.124, 0.7159, 0.7566], ["O", 0.2645, 0.7622, 0.4391], ["Ga", 0.3294, 0.7566, 0.8839], ["O", 0.8809, 0.3045, 0.9039], ["O", 0.1328, 0.446, 0.8075], ["Ca", 0.2848, 0.4102, 0.772], ["O", 0.6214, 0.0465, 0.5945], ["O", 0.2121, 0.3341, 0.5375], ["Ga", 0.9486, 0.1581, 0.5428], ["Ca", 0.963, 0.2318, 0.6218], ["Ca", 0.4011, 0.7144, 0.5579], ["O", 0.0766, 0.542, 0.8922], ["Ga", 0.8288, 0.7158, 0.674], ["Ca", 0.0916, 0.8068, 0.6612], ["Ca", 0.1191, 0.7463, 0.5608], ["O", 0.2357, 0.2568, 0.8791], ["Ga", 0.1495, 0.6298, 0.9314], ["Ga", 0.7327, 0.3552, 0.7567], ["O", 0.5538, 0.6756, 0.967], ["Ca", 0.6794, 0.497, 0.469], ["Ca", 0.8081, 0.9791, 0.701], ["O", 0.9323, 0.0747, 0.659], ["Ga", 0.5236, 0.4576, 0.5406], ["N", 0.2277, 0.0115, 0.9486], ["Ca", 0.7986, 0.2467, 0.8474], ["O", 0.777, 0.6893, 0.878], ["Ca", 0.2993, 0.9424, 0.4668], ["O", 0.9796, 0.0196, 0.7345], ["O", 0.7086, 0.6016, 0.6781], ["N", 0.0721, 0.127, 0.5753], ["Ca", 0.9183, 0.1318, 0.9377], ["O", 0.1871, 0.0251, 0.6688], ["O", 0.0956, 0.5497, 0.572], ["Ca", 0.0167, 0.5565, 0.7717], ["Ca", 0.7373, 0.7274, 0.9441], ["N", 0.3534, 0.3787, 0.9763], ["Ga", 0.7857, 0.6023, 0.8325], ["O", 0.2913, 0.3014, 0.4305], ["Ca", 0.2495, 0.2278, 0.6662], ["O", 0.1468, 0.5223, 0.9698], ["Ca", 0.6442, 0.867, 0.8694], ["Ca", 0.5156, 0.5802, 0.7091], ["Ca", 0.6154, 0.8699, 0.6212], ["O", 0.7835, 0.2321, 0.7235], ["O", 0.3834, 0.3802, 0.824], ["Ga", 0.7097, 0.0956, 0.5544], ["O", 0.8567, 0.0032, 0.5388], ["O", 0.026, 0.4172, 0.4386], ["O", 0.4855, 0.469, 0.4422], ["O", 0.5821, 0.0228, 0.7436], ["O", 0.4286, 0.6093, 0.6559], ["O", 0.0127, 0.0193, 0.8947], ["O", 0.3294, 0.0981, 0.8228], ["Ca", 0.3911, 0.6477, 0.4733], ["O", 0.9475, 0.9926, 0.4377], ["Ca", 0.0224, 0.3758, 0.8555], ["O", 0.1407, 0.1213, 0.414], ["O", 0.5515, 0.8862, 0.8115], ["O", 0.8349, 0.4489, 0.8429], ["O", 0.7571, 0.8717, 0.4801], ["O", 0.7309, 0.115, 0.9555], ["O", 0.2836, 0.7851, 0.6047], ["Ca", 0.5703, 0.9057, 0.4886], ["O", 0.6378, 0.3368, 0.6345], ["O", 0.338, 0.6837, 0.8381], ["O", 0.2357, 0.6027, 0.5107], ["Ca", 0.5933, 0.0888, 0.8107], ["N", 0.8127, 0.2163, 0.5715], ["O", 0.2645, 0.7748, 0.6901], ["O", 0.6782, 0.2722, 0.7974], ["O", 0.9644, 0.2208, 0.4946], ["O", 0.8861, 0.3666, 0.9976], ["O", 0.3316, 0.1665, 0.5955], ["O", 0.6205, 0.1327, 0.4147], ["O", 0.4463, 0.8657, 0.8838], ["O", 0.0583, 0.2421, 0.9673], ["O", 0.5045, 0.3291, 0.5131], ["Ga", 0.3708, 0.2327, 0.8491], ["O", 0.4598, 0.8859, 0.656], ["Ca", 0.5748, 0.402, 0.8365], ["Ga", 0.2343, 0.4907, 0.5479], ["N", 0.7617, 0.3051, 0.4446], ["Ca", 0.7747, 0.4131, 0.6794], ["Ca", 0.2102, 0.9888, 0.6044], ["Ca", 0.752, 0.6417, 0.751], ["Ca", 0.0678, 0.6194, 0.4748], ["Ca", 0.1512, 0.0898, 0.8515], ["N", 0.6748, 0.4802, 0.5657], ["Ga", 0.2727, 0.7235, 0.7391], ["Ca", 0.3626, 0.9747, 0.6995], ["O", 0.5284, 0.2025, 0.8614], ["Ga", 0.1242, 0.9135, 0.9216], ["O", 0.879, 0.4912, 0.4937], ["O", 0.9741, 0.174, 0.8287], ["O", 0.0557, 0.8644, 0.6045], ["Ca", 0.256, 0.5105, 0.8558], ["O", 0.1127, 0.6154, 0.4099], ["O", 0.3295, 0.1256, 0.4882], ["Ca", 0.3523, 0.9013, 0.8223], ["Ga", 0.3666, 0.7541, 0.6483], ["O", 0.3992, 0.8273, 0.5073], ["Ga", 0.743, 0.3522, 0.5936], ["Ca", 0.5785, 0.2059, 0.7185], ["O", 0.8962, 0.678, 0.8038], ["O", 0.9944, 0.9097, 0.8256], ["O", 0.1042, 0.2299, 0.7117], ["O", 0.641, 0.9049, 0.9359], ["O", 0.1443, 0.3254, 0.624], ["Ca", 0.4658, 0.5221, 0.9405], ["O", 0.849, 0.7869, 0.7219], ["O", 0.0109, 0.7724, 0.5098], ["Ca", 0.5109, 0.1771, 0.6262], ["O", 0.3903, 0.5084, 0.5671], ["Ca", 0.7706, 0.4793, 0.9014], ["O", 0.8774, 0.4158, 0.6203], ["Ca", 0.9001, 0.9654, 0.6049], ["Ca", 0.9595, 0.2086, 0.7552], ["Ca", 0.8962, 0.5297, 0.553], ["O", 0.5875, 0.424, 0.901], ["Ca", 0.6093, 0.23, 0.9197], ["O", 0.6046, 0.4077, 0.7289], ["Ca", 0.4358, 0.1597, 0.5362], ["O", 0.3838, 0.8627, 0.9844], ["O", 0.644, 0.576, 0.8098], ["Ga", 0.9022, 0.3518, 0.4679], ["N", 0.0622, 0.7676, 0.9415], ["O", 0.8, 0.5379, 0.9581], ["Ca", 0.1738, 0.2403, 0.4792], ["N", 0.6404, 0.6221, 0.4148], ["N", 0.8645, 0.8871, 0.966], ["O", 0.6174, 0.0825, 0.5132], ["O", 0.5803, 0.7319, 0.7449], ["O", 0.3069, 0.6268, 0.9144]]}, "definitions": "The barrier for holes is the channel's valence edge less the insulator's, and that for electrons is the insulator's conduction edge less the channel's. By our own rule, the glass's valence edge passes over one filled level for every 20 anions, which in oxides usually puts it 0.2 to 0.7 eV under the highest, and with nitrogen can put it further. Its conduction edge passes over up to as many empty levels that are spread over fewer than ten atoms.", "run_times": ["r²SCAN and HSE06 on the channel's crystal in our DFT code (8 atoms): 44 s on 16 vCPUs (Intel Xeon).", "melt, quench and vibrations of the glass with PET-MAD, 6 runs (113 atoms): 1,853 to 2,839 s each on 4 vCPUs (AMD EPYC).", "r²SCAN relaxation of the glass in our DFT code, 6 runs (113 atoms): 197 to 545 s each on 16 vCPUs (AMD EPYC).", "levels of the glass in our DFT code, once with HSE06 and twice with dielectric-dependent PBE0, 6 runs (113 atoms): 411 to 790 s each on 16 vCPUs (AMD EPYC, Intel Xeon).", "melt and quench of the insulator on the channel with PET-MAD, 10 runs (250 atoms): 606 to 1,412 s each on 16 vCPUs (AMD EPYC, Intel Xeon).", "r²SCAN relaxation of the stack in our DFT code, 10 runs (250 atoms): 272 to 870 s each on 16 vCPUs (AMD EPYC)."]}